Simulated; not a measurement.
{"formula": "ScFe2RuC", "space_group": "P4/mmm", "property": "orbital make-up of the electronic states", "method": {"name": "r²SCAN, with Löwdin's projections of the states", "program": "our DFT code", "known_error": "In our tests on 61 crystals, our DFT code and VASP agreed within 0.05 eV on a centre and 1 point on a share nine times in ten, but another choice of orbitals often changes a share by 10 to 60% of itself, and typically moves a centre by 0.1 eV, or by 0.3 for an early metal's d and 0.7 for a metal's p."}, "notes": ["Our DFT code projects the states on free atoms' orbitals, made orthogonal by Löwdin's method, and our own script averages over energy, so counts and shares are approximate.", "A shell's centre is the mean energy of the middle 80% of its filled states, over all its element's atoms, and its marks are the means around their 10% and 90% points. Its count includes its share of the bonds, so a formally empty shell has one too.", "Energies are from the Fermi level, and states are counted down to −12 eV, or −17 for Sc 3d and C 2p. A shell may have gaps between its marks, so its centre is a mean and needn't be a level. Weight in a distant band can pull a mark far out, and the centre too.", "Densities of states are of both spins, and are converged to about 5%, except beside narrow peaks and in dips. Those at the Fermi level are averaged over about 0.1 eV, so beside a steep edge they take in its tail.", "The rest of the states lies in shells that aren't named, such as most elements' outer s, or in no orbital, as between the atoms. Most metals' empty p shells aren't projected on, so their neighbours' counts and shares take in part of that weight.", "The d shell of Sc is wide enough to take in part of the neighbours' states, so its weight in the filled states and at the Fermi level can be too high.", "The remaining notes are on the crystal's structure and ground state.", "r²SCAN puts the magnetic metals Cr, Fe and Co too low in energy beside many of their compounds, so one that has been made can seem unstable, most of all where that element is among its competing phases.", "r²SCAN can give a metal moments that are too large, or that the real one lacks, and can choose the wrong order."], "values": {"filled_shells": {"Sc 3d": {"electrons_per_atom": 1.8, "centre_eV": -2.1, "lower_mark_eV": -4.5, "upper_mark_eV": -0.5}, "Fe 3d": {"electrons_per_atom": 6.7, "centre_eV": -2.26, "lower_mark_eV": -4.5, "upper_mark_eV": -0.5}, "Ru 4d": {"electrons_per_atom": 7.2, "centre_eV": -2.7, "lower_mark_eV": -5.5, "upper_mark_eV": -1.0}, "C 2p": {"electrons_per_atom": 3.5, "centre_eV": -5.3, "lower_mark_eV": -6.9, "upper_mark_eV": -2.2}}, "states_at_the_fermi_level_per_eV_per_atom": 0.34, "mean_states_per_eV_per_atom_in_ranges_from_the_fermi_level": {"−1.5 to 0 eV": 0.95, "−0.3 to 0 eV": 0.49, "0 to 0.3 eV": 0.43, "0 to 1.5 eV": 0.53}, "shares_at_the_fermi_level_percent": {"Fe 3d": 47, "Ru 4d": 22, "Sc 3d": 14, "C 2p": 3, "the rest": 14}, "states_at_the_fermi_level_per_eV_per_atom_of_its_element": {"Sc 3d": 0.24, "Fe 3d": 0.4, "Ru 4d": 0.38, "C 2p": 0.048}}, "structure": {"cell": {"a": 3.914, "c": 4.056}, "sites": [["Sc", "1a", 0, 0, 0], ["Fe", "2e", 0, 0.5, 0.5], ["Ru", "1c", 0.5, 0.5, 0], ["C", "1d", 0.5, 0.5, 0.5]], "relaxed_in": "r²SCAN", "starting_structure": "a calculated one from the Alexandria database"}, "ground_state": {"method": "r²SCAN", "program": "our DFT code", "energy_above_hull_meV_per_atom": 145, "magnetic_order": "antiferromagnetic"}, "notes_on_the_results": {"notes": ["Within 1.5 eV of the Fermi level the density of states, per eV and atom and averaged over about 0.1 eV, is highest (1.67) at −0.60 eV. It stays above half of that from −0.88 to −0.38 eV. Within 1.5 eV of the Fermi level it is lowest (0.19) at +0.90 eV."]}, "run_times": {"this_property": ["Our DFT code, r²SCAN single point with density of states (10 atoms, 405 k-points, 2,312-point k-mesh for the density of states, spin-polarised): 19 s on 16 vCPUs (AMD EPYC)."]}}